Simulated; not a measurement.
{"molecule": "SiH2(iBu)", "what": "The cross section and rate for the ionisation of dihydrido(isobutyl)silicon by electrons, with its polarisability, in the gas", "formula": "C4H11Si", "ligands": {"iBu": "isobutyl"}, "about": "Each species is calculated as one molecule in vacuum, in its lowest form found. Molecules are chosen to fill series, and some have never been made.", "series": ["The ions of MH2(iBu), in the gas", "The ions of Si(iBu)X2, in the gas", "The ions of SiH2X, in the gas"], "method": {"structure": "The lowest form found of the neutral, a doublet, from starts that the learned potential OrbMol-v2 proposed. It was relaxed in ωB97X-D3(BJ), in PySCF.", "cross_section": "The binary-encounter-Bethe (BEB) model of Kim and Rudd (Phys. Rev. A 50, 3954), a formula with no fitted constant, on the binding and kinetic energies of Hartree–Fock orbitals from PySCF 2.15.1. Those are in def2-TZVP. The level with the largest share (96%) of the orbital that ωB97X-D3(BJ)'s ion lacks is moved to ωB97M-V's vertical ionisation energy, as is any that lies above that, and the others keep Hartree–Fock's energies, which are often too deep. The rates depend strongly on those levels, so they're rougher than the peak. It's the total over all the ions that a collision gives, but leaves out excitation followed by autoionisation. Orbitals of like energies are listed together. Atoms beyond Ne have that basis uncontracted, and SBKJC core potentials, after Huo and Kim (Chem. Phys. Lett. 319, 576). Ionisation from those cores is left out.", "on_G₀W₀'s_levels": "The same sum, on ωB97X-D3(BJ)'s orbitals in that basis, with their binding energies from PySCF's G₀W₀ (density-fitted, by analytic continuation), and with no level moved. Each estimates a band of the photoelectron spectrum, without spin–orbit coupling, though beyond about 20 eV a real band often breaks up into satellites. Levels that DFT puts deeper than 40 eV only keep DFT's energies, and are marked so. A level's make-up is Löwdin's, in the free atoms' orbitals. Each spin has levels of its own, which only roughly stand for the ion's multiplets.", "dipole_and_polarisability": "ωB97M-V without its VV10 term, in PySCF, with all electrons in x2c-TZVPPall and diffuse functions. The polarisability is the electronic part alone, from the dipole in small static fields."}, "checks_against_measurements": ["On 13 measured peak cross sections of main-group molecules (etchants, CO2 and halides of Si, Ga, Ge and Sn), BEB on Hartree–Fock's levels is off by a mean of 1.54 Å² (20.6%), and it misses the limits that were set beforehand (20% in values, 50% in their differences, and 85% of those with the right sign). Its mean signed error is -9.8%, and its largest is 3.71 Å². Its differences between related molecules are 38% off, and 10 of the 11 that are clearly not zero have the right sign. On those 13, BEB on G₀W₀'s levels is off by 22.7%, and misses the limits too. On 7 more (alcohols, oxides of nitrogen and C2H2), which are too few to judge, the two are off by 12.5% and 20.6%, or 16.1% and 19.5% with a rough value for SiMe4.", "The rates, and the cross sections away from the peak, aren't checked.", "On 240 measured photoelectron bands up to 20 eV, of 50 small closed-shell molecules with no metal (matched in order), G₀W₀ is off by a mean of 0.24 eV (1.6%) and at most 1.0 eV, which passes the limit of 3% that was set beforehand. On 58 measured first bands of closed shells, many with heavy atoms, G₀W₀ is off by a mean of 0.15 eV (1.3%) and at most 0.5 eV, which passes the limit of 3% that was set beforehand. Radicals' aren't checked.", "On 16 measured polarisabilities (of hydrides, halides, three metallocenes and OsO4), ωB97M-V is off by a mean of 0.31 Å³ (3.6%), which passes the limit of 6% that was set beforehand, as do its trends. It had no case like this one, so this counts as unchecked."], "vertical_ionisation_energy_eV": {"ωB97M-V": 7.76, "PBE0-D3(BJ)": 7.94, "r²SCAN-D4": 8.0, "B2GP-PLYP-D3(BJ)": 7.85, "CCSD(T)": 7.91}, "Hartree–Fock_orbitals_[binding_eV,kinetic_eV,electrons]": [[8.7, 15.1, 1, "moved to the ionisation energy"], [11.6, 28.7, 2], [12.4, 23.9, 1], [12.5, 26.8, 1], [12.7, 30.0, 2], [13.0, 25.5, 2], [13.5, 28.7, 2], [14.6, 26.5, 4], [15.6, 25.5, 2], [16.3, 25.5, 2], [17.0, 23.3, 2], [18.0, 15.8, 1], [18.9, 13.7, 1], [21.0, 32.1, 2], [25.3, 34.0, 4], [29.5, 34.2, 2], [305.3, 435.9, 8]], "BEB_cross_section_Å²": {"8 eV": 0.0442, "10 eV": 0.42, "12 eV": 0.784, "15 eV": 2.15, "20 eV": 5.49, "30 eV": 10.4, "50 eV": 14.2, "70 eV": 14.8, "100 eV": 14.2, "200 eV": 11.0, "500 eV": 6.29, "1000 eV": 3.78}, "its_peak": {"eV": 70, "Å²": 14.8}, "BEB_rate_coefficient_for_Maxwellian_electrons_m³_per_s": {"kT = 2 eV": {"value": 5.3e-16, "with_the_methods'_highest_and_lowest_ionisation_energies": [4.7e-16, 5.3e-16]}, "kT = 3 eV": {"value": 3.5e-15, "with_the_methods'_highest_and_lowest_ionisation_energies": [3.3e-15, 3.5e-15]}, "kT = 5 eV": {"value": 2.1e-14, "with_the_methods'_highest_and_lowest_ionisation_energies": [2e-14, 2.1e-14]}, "kT = 10 eV": {"value": 1e-13, "with_the_methods'_highest_and_lowest_ionisation_energies": [1e-13, 1e-13]}}, "on_G₀W₀'s_levels": {"G₀W₀_levels_[binding_eV,kinetic_eV,electrons,make-up]": [[8.2, 15.0, 1, "74% Si 3p"], [11.0, 29.3, 2, "58% C 2p"], [11.8, 26.2, 1, "47% H 1s, 38% C 2p"], [12.0, 29.6, 3, "52% C 2p, 40% H 1s"], [12.3, 26.3, 1, "44% C 2p, 38% H 1s"], [12.5, 24.4, 1, "41% H 1s, 37% C 2p"], [12.8, 28.9, 2, "56% C 2p, 36% H 1s"], [13.8, 27.0, 4, "58% C 2p, 36% H 1s"], [14.6, 26.1, 2, "60% C 2p, 30% H 1s"], [15.2, 26.0, 2, "68% C 2p, 26% H 1s"], [15.8, 24.3, 2, "61% C 2p, 28% H 1s"], [16.8, 15.1, 1, "33% C 2p, 32% H 1s"], [17.3, 14.4, 1, "36% Si 3s, 32% H 1s"], [19.0, 32.5, 2, "34% C 2p, 32% H 1s"], [22.3, 34.7, 4, "48% C 2s, 30% H 1s"], [25.5, 34.9, 2, "65% C 2s, 21% H 1s"], [279.5, 435.5, 8, "99% C 1s", "DFT's"]], "BEB_cross_section_Å²": {"10 eV": 0.304, "12 eV": 0.732, "15 eV": 2.55, "20 eV": 6.42, "30 eV": 11.8, "50 eV": 15.7, "70 eV": 16.3, "100 eV": 15.5, "200 eV": 11.9, "500 eV": 6.79, "1000 eV": 4.07}, "its_peak": {"eV": 68, "Å²": 16.3}, "BEB_rate_coefficient_for_Maxwellian_electrons_m³_per_s": {"kT = 2 eV": 5.1e-16, "kT = 3 eV": 3.7e-15, "kT = 5 eV": 2.3e-14, "kT = 10 eV": 1.2e-13}, "agreement": "Its first level, at 8.16 eV, is 5% above ωB97M-V's vertical ionisation energy. Its peak is 10% above that on Hartree–Fock's levels, and its rate at kT = 3 eV is 8% above theirs."}, "in_ωB97M-V": {"dipole_moment_D": 1.04, "mean_polarisability_Å³": 12.5}, "atoms_in_ωB97X-D3(BJ)_Å": "Si 0.000 0.000 0.000; H 0.563 1.141 -0.780; H -0.931 0.525 1.043; C -0.789 -3.179 0.479; C -1.693 -2.300 -0.390; C -2.498 -3.153 -1.375; C -0.887 -1.218 -1.127; H -1.371 -3.948 1.011; H -0.035 -3.693 -0.141; H -0.248 -2.585 1.234; H -2.410 -1.788 0.279; H -3.107 -3.906 -0.849; H -3.176 -2.531 -1.982; H -1.824 -3.687 -2.066; H -1.557 -0.622 -1.774; H -0.150 -1.688 -1.802", "run_times": ["ωB97X-D3(BJ) relaxations of a neutral species, with its vibrations, and its single points in four functionals and with spin–orbit coupling, and its ions at that structure, its Hartree–Fock orbitals and its dipole in small fields, in PySCF (16 atoms): 581 s on 4 vCPUs (Intel Xeon).", "ωB97X-D3(BJ) single points of a neutral and its cation, with the neutral's Hartree–Fock orbitals and G0W0 levels, in PySCF (16 atoms): 133 s on 4 vCPUs (AMD EPYC)."]}